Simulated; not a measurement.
{"formula": "Ba2Pd4Ge3Sb", "space_group": "P-4m2", "property": "plasma frequency and Fermi velocity", "method": {"name": "r²SCAN", "program": "The DFT code and BoltzTraP2 26.3.1", "known_error": "In our tests on 28 metals, its plasma frequencies missed the measured ones by 13% in the median and were mostly too high, most of all in the magnets Fe and FeSn, at 1.7 and 2.6 times the measured."}, "notes": ["BoltzTraP2 interpolated the bands from 243 irreducible k-points. The sums over the Fermi surface are at 300 K, without spin–orbit coupling. The plasma frequency is Drude's, unscreened. All electrons are taken to have one mean free path λ, which isn't calculated. Correlations that make electrons heavier are left out."], "values": {"plasma_frequency_eV": 3.86, "rms_fermi_velocity_1e5_m_per_s": 4.86, "resistivity_times_mean_free_path_1e-16_ohm_m2": 17.9, "lowest_plasma_frequency_eV": 2.34, "highest_plasma_frequency_eV": 4.43, "resistivity_times_mean_free_path_along_best_axis_1e-16_ohm_m2": 13.4, "resistivity_times_mean_free_path_along_worst_axis_1e-16_ohm_m2": 53.9}, "structure": {"cell": {"a": 4.621, "c": 10.286}, "sites": [["Ba", "2g", 0, 0.5, 0.2471], ["Pd", "1a", 0, 0, 0], ["Pd", "1b", 0.5, 0.5, 0], ["Pd", "2g", 0, 0.5, 0.6348], ["Ge", "1c", 0.5, 0.5, 0.5], ["Ge", "2g", 0, 0.5, 0.8904], ["Sb", "1d", 0, 0, 0.5]], "relaxed_in": "r²SCAN", "starting_structure": "a calculated one from the Alexandria database"}, "ground_state": {"method": "r²SCAN", "program": "dft", "energy_above_hull_meV_per_atom": 55, "magnetic_order": "none"}, "notes_on_the_results": {"notes": ["The plasma frequency is 4.43 eV in the ab plane and 2.34 along c, with a root mean square of 3.86. On their own k-mesh, these sums have 0.53 states per eV and atom at the Fermi level.", "The resistivity times λ is 13.4 × 10⁻¹⁶ Ω m² in the ab plane and 53.9 along c, with a harmonic mean of 17.9."]}, "run_times": {"this_property": ["r²SCAN single point with band energies (10 atoms, 196 k-points, bands at 50 k-points): 26 s on 4 vCPUs (AMD EPYC).", "r²SCAN single point with band energies, 4 runs (10 atoms, 196 k-points): from 14 s (bands at 105 k-points) to 54 s (bands at 320 k-points) on 16 vCPUs, summing to 2.2 min.", "BoltzTraP2, band interpolation and Boltzmann transport, 3 runs (10 atoms): from 4 s (6 bands, 50 irreducible k-points) to 6 s (7 bands, 243 irreducible k-points) on 4 vCPUs (AMD EPYC), summing to 15 s.", "Together these used 38 vCPU-minutes."]}}